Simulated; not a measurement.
{"formula": "Ba2TaMoO6", "space_group": "Fm-3m", "property": "surface energy and band edges", "of": {"face": "(1 1 1)", "terminations": ["BaO3, with Ta at 1.16 Å beneath it as cut", "Mo, with BaO3 at 1.22 Å beneath it as cut"]}, "method": {"name": "r²SCAN+U (U = 2.7 eV on Mo) on a slab", "program": "dft"}, "notes": ["Those differ slightly, which adds to the error of any difference between the runs, and can by itself fail a check.", "The slab's two sides differ, so its energy and stress are their means, and any pair of numbers is in the order of the terminations.", "With a U, the d or f electrons at a face may have several states, and no other was sought.", "The slab is bare and stoichiometric. A learned potential (PET-OMat) chose its cut.", "The values leave out spin–orbit coupling.", "The remaining notes are on the crystal's structure and ground state.", "The gap in r²SCAN+U may be too narrow, but a U on Mo or W can also open a gap in a crystal that is really a metal.", "r²SCAN+U can choose the wrong magnetic order, or give one to a crystal that really has none."], "caution": "Some of these results are doubtful; see the notes after them.", "structure": {"cell": {"a": 8.233}, "sites": [["Ba", "8c", 0.25, 0.25, 0.25], ["Ta", "4a", 0, 0, 0], ["Mo", "4b", 0.5, 0.5, 0.5], ["O", "24e", 0.242, 0, 0]], "relaxed_in": "r²SCAN+U (U = 2.7 eV on Mo)", "starting_structure": "a calculated one from the Alexandria database", "slab": {"atoms": 100, "thickness_A": 23.8, "surface_cell": {"a": 5.82, "b": 10.08, "gamma": 90.0}}}, "values": {"mean_surface_energy_J_per_m2": null, "ionisation_energy_eV": null, "electron_affinity_eV": null}, "ground_state": {"method": "r²SCAN+U", "program": "dft", "energy_above_hull_meV_per_atom": 0, "magnetic_order": "antiferromagnetic"}, "notes_on_the_results": {"notes": ["As cut, the slab has an electric field inside, from a polar cut or from charge that passes between its sides, and it wasn't relaxed. Another termination of this face needn't have one. Such a field tilts a slab's levels, and makes its energy depend on its thickness. So its figures are unreliable, and none is given as a value.", "The cut breaks 20.4 Ba–O (2.91 Å) and 10.2 Mo–O (2.12 to 2.13 Å) bonds per nm², for the two new faces together.", "The remaining notes are on the crystal's structure and ground state.", "The lowest calculated mixture of competing phases rests on the fitted energy of Mo, with which that metal's compounds are usually off by 0.1 eV for each of its atoms, and seldom by over 0.3. Alloys and other metal-rich compounds of Mo are left out in r²SCAN+U, and one of them might lower the mixture."], "on_the_method": {"known_error": "None applies, since it gives no value."}}, "run_times": {"this_property": ["The learned potential PET-OMat, first guess at the structure, which DFT may not use (20 atoms): 9 s on 4 vCPUs (AMD EPYC).", "The learned potential PET-OMat, screening and relaxations of candidate slabs, 4 runs: from 96 s (at most 96 atoms, 1 face) to 7.5 min (at most 200 atoms, 2 faces) on 16 vCPUs (AMD EPYC), summing to 14 min.", "r²SCAN+U single point, 12 runs (spin-polarised): from 25 s (40 atoms, 6 k-points, cell with vacuum) to 15 min (100 atoms, 60 k-points, cell with vacuum) on 16 vCPUs (AMD EPYC), summing to 32 min.", "r²SCAN+U single point, 4 runs (spin-polarised): from 19 s (20 atoms, 48 k-points) to 52 s (40 atoms, 9 k-points, cell with vacuum) on 4 vCPUs (AMD EPYC), summing to 2.0 min.", "r²SCAN+U relaxation in a fixed cell, 6 runs (spin-polarised, cell with vacuum): from 35 s (40 atoms, 9 k-points, 4 steps) to 9.2 min (100 atoms, 6 k-points, 14 steps) on 16 vCPUs (AMD EPYC), summing to 16 min.", "r²SCAN+U single point with band energies, 3 runs (spin-polarised, cell with vacuum): from 91 s (60 atoms, 16 k-points, bands at 17 k-points) to 8.8 min (100 atoms, 8 k-points, bands at 18 k-points) on 16 vCPUs (AMD EPYC), summing to 12 min.", "r²SCAN+U single point with band energies (20 atoms, 32 k-points, bands at 1 k-point, spin-polarised): 18 s on 4 vCPUs (AMD EPYC).", "HSE06 single point (20 atoms, 32 k-points, spin-polarised): 22 s on 16 vCPUs (AMD EPYC).", "PBEsol+U single point (20 atoms, 8 k-points, spin-polarised): 6 s on 4 vCPUs (AMD EPYC).", "HSE06 single point (20 atoms, 32 k-points, spin-polarised): 63 s on 16 vCPUs (AMD EPYC).", "HSE06 single point, 3 runs (spin-polarised, cell with vacuum): from 2.0 min (40 atoms, 9 k-points) to 12 min (60 atoms, 6 k-points) on 16 vCPUs (AMD EPYC), summing to 16 min.", "Together these used 25 vCPU-hours.", "These runs were for 4 cuts of its faces together."]}}